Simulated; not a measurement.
{"formula": "Pd3PtSb2", "space_group": "Cmc2_1", "property": "relaxed structure and formation energy", "method": {"name": "r²SCAN", "program": "our DFT code", "known_error": "On compounds other than oxides and halides in our tests, it missed measured formation enthalpies by 0.06 eV per atom and volumes by 1.6% on average. Its competing phases and elements may have used any of our builds. Put on one zero, their energies agreed within 0.13 meV per atom in nine of ten, but about one magnetic run in fifty ended in another state."}, "notes": ["A learned potential took the relaxation's first steps, and DFT finished it. No distortion of lower symmetry was looked for, except any that an order of spins or orbitals brings, so the crystal may be unstable against one.", "The values with spin–orbit coupling rest on a further run, with no atom moved. All the others leave it out. In our tests on six compounds, our DFT code and VASP differed by 0.01 eV per atom on average in the coupling's effect on the formation energy.", "The hull is built from a list of measured and predicted phases of these elements, in the same method. Most of those were relaxed by a learned potential and then loosely by DFT, which in a few left the potential's cell as it was.", "In our tests the cohesive energies of 22 transition metals missed by 0.4 eV per atom on average, and a compound carries its elements' errors in proportion.", "The states at the Fermi level are averaged over about 0.1 eV.", "A label such as Pd1 counts that element's sites, in the structure's order.", "The formation energy is relative to fcc Pd (ferromagnetic in r²SCAN, unlike the real metal; the moments lower that metal by about 10 meV per Pd atom), fcc Pt and rhombohedral Sb.", "Our list of phases has no other structure of this formula, so none was compared."], "values": {"formation_energy_eV_per_atom": -0.427, "energy_above_hull_meV_per_atom": 15, "cohesive_energy_eV_per_atom": 4.27, "band_gap_eV": 0.0, "states_at_fermi_level_per_eV_per_atom": 0.23, "unenhanced_sommerfeld_coefficient_mJ_per_K2_per_mol_of_atoms": 0.54, "density_g_per_cm3": 11.79, "volume_Å3_per_atom": 17.78, "magnetic_order": "none", "formation_energy_with_spin_orbit_eV_per_atom": -0.407, "band_gap_with_spin_orbit_eV": 0.0, "states_at_fermi_level_with_spin_orbit_per_eV_per_atom": 0.23, "dimensions_of_bonding": 3, "is_polar": true, "nearest_neighbours_Å": {"Pd–Sb": 2.61, "Pt–Sb": 2.63}, "neighbours": {"Pd1": "5 Sb (2 at 2.77, 2 at 2.78 and 1 at 3.25 Å), 4 Pd (2 at 2.95 and 2 at 3.08 Å) and 2 Pt at 2.96 Å", "Pd2": "5 Sb (1 at 2.69, 2 at 2.76 and 2 at 2.93 Å), 3 Pt (1 at 2.94 and 2 at 2.96 Å) and 2 Pd at 3.00 Å", "Pd3": "4 Sb (1 at 2.61, 1 at 2.66 and 2 at 2.80 Å), 6 Pd (2 at 2.95, 2 at 3.00 and 2 at 3.08 Å) and 1 Pt at 2.96 Å", "Pt": "4 Sb (2 at 2.63, 1 at 2.66 and 1 at 2.68 Å) and 6 Pd (1 at 2.94 and 5 at 2.96 Å)", "Sb1": "3 Pt (2 at 2.63 and 1 at 2.68 Å) and 6 Pd at 2.69 to 3.25 Å", "Sb2": "8 Pd at 2.61 to 2.78 Å and 1 Pt at 2.66 Å"}, "shortest_distances_of_other_pairs_Å": {"Pt–Pt": 3.56, "Sb–Sb": 3.56}, "lowest_mixture_of_other_formulas": [{"formula": "Pd8Sb3", "space_group": "R-3c", "share_of_atoms": 0.688, "formation_energy_eV_per_atom": -0.45, "structure_is_from": "the Materials Project"}, {"formula": "Pt3Sb2", "space_group": "R32", "share_of_atoms": 0.234, "formation_energy_eV_per_atom": -0.387, "structure_is_from": "our own calculations"}, {"formula": "PtSb2", "space_group": "Pa-3", "share_of_atoms": 0.078, "formation_energy_eV_per_atom": -0.53, "structure_is_from": "the Materials Project"}], "energy_above_that_mixture_meV_per_atom": 15}, "structure": {"cell": {"a": 3.56, "b": 17.495, "c": 6.852}, "sites": [["Pd", "4a", 0, 0.0383, 0], ["Pd", "4a", 0, 0.1712, 0.4006], ["Pd", "4a", 0, 0.413, 0.1808], ["Pt", "4a", 0, 0.3279, 0.5547], ["Sb", "4a", 0, 0.2039, 0.7843], ["Sb", "4a", 0, 0.4433, 0.8072]], "relaxed_in": "r²SCAN", "before_relaxation": {"source": "a calculated one, made by putting other elements into a structure from the Materials Project or the Crystallography Open Database and relaxing it with the learned potential PET-OMat", "space_group": "Cmc2_1", "cell": {"a": 3.571, "b": 17.709, "c": 6.901}, "sites": [["Pd", "4a", 0, 0.0378, 0], ["Pd", "4a", 0, 0.1716, 0.3979], ["Pd", "4a", 0, 0.4132, 0.1807], ["Pt", "4a", 0, 0.3292, 0.5519], ["Sb", "4a", 0, 0.2047, 0.7805], ["Sb", "4a", 0, 0.4434, 0.8064]]}}, "notes_on_the_results": {"notes": ["No lower state came from starting with parallel spins.", "Its electrons could fill whole bands, but these overlap the next by at least 0.79 eV."]}, "run_times": {"relaxation_and_ground_state": ["The learned potential PET-MAD, first guess at the structure, which DFT may not use (12 atoms): 18 s on 4 vCPUs (AMD EPYC).", "Our DFT code, r²SCAN single point, 5 runs (12 atoms): from 19 s (144 k-points, light settings) to 61 s (400 k-points) on 4 vCPUs, summing to 3.2 min.", "Our DFT code, r²SCAN relaxation (12 atoms, 200 k-points, 7 steps): 98 s on 4 vCPUs (Intel Xeon Platinum 8375C).", "Our DFT code, r²SCAN single point with band energies (12 atoms, 240 k-points, bands at 186 k-points): 2.3 min on 4 vCPUs (Intel Xeon Platinum 8488C).", "Our DFT code, r²SCAN single point with density of states (12 atoms, 135 k-points, 1,080-point k-mesh for the density of states): 84 s on 4 vCPUs (Intel Xeon 6975P-C).", "Our DFT code, r²SCAN+SOC single point with density of states (12 atoms, 135 k-points, 1,080-point k-mesh for the density of states): 6 s on one H100 GPU.", "Together these used 35 vCPU-minutes and 6 s of an H100."]}}